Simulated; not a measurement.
{"formula": "HgCd2S3", "space_group": "Cc", "property": "point defect", "of": {"defect": "Li on Hg's site"}, "method": {"name": "HSE06 supercell at one k-point, with the atoms held where r²SCAN+rVV10 left them after a search in PBEsol, and corrected for its size", "program": "VASP 6.6.1, with our DFT code for the band gap and the permittivities, and pydefect 0.10.1 for the correction", "known_error": "Only two deep acceptors' levels were checked, which were 0.06 and 0.13 eV deeper than measured."}, "notes": ["Charges from +1 to −1 were calculated, in a supercell of 48 atoms whose images lie 11.0 Å apart. There, at one mean-value k-point, away from Γ, VASP relaxed eight defect structures with PBEsol, and then, with r²SCAN+rVV10, the best at each charge that the defect held. A relaxation stops, often at its first step in the second functional, once it is predicted to gain under 4 meV more in the first or 8 meV in the second, and that gain is counted. One that runs out of steps may have up to 50 meV left. The size correction (after Kumagai and Oba) uses a static permittivity of 11.8 to 12.6 by axis.", "VASP then ran HSE06 on three of the defect's structures and on the perfect cell, with the atoms held. Those are the states that were stable in r²SCAN or might become so, and the hybrid hasn't tested any other charge. The valence-band top is the perfect cell's highest level, moved by r²SCAN's step from its k-point to the true top, and the gap of 1.5 eV is HSE06's by our DFT code. These values leave out spin–orbit coupling, which hardly changes the ground state's gap.", "The remaining notes are on the crystal's structure and ground state.", "Without spin–orbit coupling, a narrow gap in r²SCAN+rVV10 of a compound of Sb, Te, Hg or Tl can be too wide as well as too narrow."], "caution": "Some of these results are doubtful; see the notes after them.", "values": {"host_band_gap_eV": 1.52, "stable_charges": [1, -1], "further_charges_may_be_stable": true, "transition_levels": [{"charges": "+1/-1", "above_valence_band_eV": 0.21, "below_conduction_band_eV": 1.31}]}, "structure": {"cell": {"a": 7.182, "b": 12.436, "c": 7.188, "beta": 109.53}, "sites": [["Hg", "4a", 0, 0.0841, 0], ["Cd", "4a", 0.0001, 0.25, 0.5002], ["Cd", "4a", 0.4985, 0.0829, 0.5002], ["S", "4a", 0.3729, 0.4159, 0.123], ["S", "4a", 0.3739, 0.2483, 0.6266], ["S", "4a", 0.3774, 0.0837, 0.1266]], "relaxed_in": "r²SCAN+rVV10", "starting_structure": "a calculated one from the Alexandria database"}, "ground_state": {"method": "r²SCAN+rVV10", "program": "our DFT code", "energy_above_hull_meV_per_atom": 18, "magnetic_order": "none"}, "notes_on_the_results": {"notes": ["As the Fermi level rises through the gap, the defect's charge goes from +1 to −1. (+1/−1) lies 0.21 eV above the valence-band top and 1.31 eV below the conduction-band bottom. It takes more than one electron at once (negative U), and there the charge 0 lies 0.16 eV higher by a hydrogen-like estimate.", "Counting from the valence-band top, the study from r²SCAN+rVV10's energies, in the same gap, has (+1/0) at 0.04 eV; (0/−1) shallow, about 0.055 eV from the valence-band top by a hydrogen-like model.", "At a charge of −1, it has 4 S at 2.43 to 2.46 Å, where Hg had 4 S at 2.56 Å. At a charge of +1, it has 4 S at 2.32 to 2.42 Å, where Hg had 4 S at 2.56 Å, and lies 0.5 Å off the site, and 2 S atoms have moved 1.1 Å off their sites.", "In HSE06 some of the charge is in a band at a charge of 0, so that state is left out.", "Places off the site weren't searched at a charge of −1, and so small an ion may lie lower at one. This Li has no valence electron left to give once the defect's charge is −1, so at +1 the further holes are on the host's atoms, some of which may have formed a new bond. Only the nearest neighbours are listed, so longer bonds may be left out.", "A charge of 0 came out stable in r²SCAN, and here its energy is only an estimate, so the level that skips it may be false."]}, "run_times": {"this_property": ["Our DFT code, r²SCAN single point, 2 runs (12 atoms): 10 s (32 k-points) and 32 s (135 k-points) on 4 vCPUs (AMD EPYC).", "Our DFT code, r²SCAN single point with band energies (12 atoms, 84 k-points, bands at 150 k-points): 22 s on 16 vCPUs (AMD EPYC).", "Our DFT code, r²SCAN single point with band energies, 2 runs (12 atoms): 18 s (4×4×4 k-mesh, bands at 4 k-points) and 33 s (84 k-points, bands at 5 k-points) on 4 vCPUs (AMD EPYC).", "Our DFT code, HSE06 single point (12 atoms, 63 k-points): 2.4 min on 16 vCPUs (AMD EPYC).", "Our DFT code, r²SCAN DFPT Γ-point phonons, permittivity and Born charges with their ground state (12 atoms, 84 k-points, 288-point k-mesh for the density and further k-points of its own for the field's response): 5.0 min on 16 vCPUs (AMD EPYC).", "pydefect, finite-size charge corrections, 9 runs: 2 to 3 s each on 4 vCPUs, summing to 22 s.", "Its runs, timed or not, include those on the perfect crystal, and the semilocal search for the defect's structures."]}}